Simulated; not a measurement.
{"material": "P6₃22 Ni₃N(10-11) on Pm-3m RuAl(110)", "family": "joints between two conductors", "design": {"substrate": "RuAl", "film": "Ni3N", "fit": 1}, "method": "One abrupt interface between two stoichiometric slabs in vacuum, at 0 K, with the film strained to the substrate. Indices are on the axes of each space group's standard setting. Each crystal was relaxed beforehand in r²SCAN+rVV10 in VASP. The learned potential PET-MAD ranked its faces and endings, and with D3 chose the arrangement, and but for magnetic metals and some other magnets set the film's thinning and inner displacements and each slab's far face, which DFT holds as they are. r²SCAN+rVV10 in our DFT code (PAW, 480 eV, dipole correction) relaxed up to 6 Å on each side of the interface, and the same atoms of each slab alone, for up to three pairs of endings. The values are those of the pair with the highest work of separation less the cost of its two cuts, which is the potential's less what the bare slabs gain in DFT.", "check_against_measurements": {"summary": "The works were compared with published values for 30 pairs. The 6 pairs of solid elements, whose values rest on estimated surface energies, were 0.27 J/m² off (root mean square), but the 24 of a metal on a carbide, nitride or boride, mostly measured as liquid drops and then raised by 28% (the median by which the solid metals' calculated surface energies exceed their liquids' measured surface tensions), were 1.3 J/m² too high on average, and their differences hardly beat predicting none (1.15 against 1.26 J/m²). The work functions of 41 faces, nearly all of elements, were 0.31 eV off, and 0.11 eV too low on average. Works between other compounds, and the distance, are unchecked. About a fifth of the library was added after this comparison: most of its magnets, ordered alloys and semimetals, every crystal of over 24 atoms, and those with Pr, Nd or a noble gas.", "properties": {"work of separation": {"bar": "missed, with an error in a change of 1.18 J/m², against a bar of 0.45 and 1.44 for predicting no change", "least_change_taken_as_resolved": "1.45 J/m²"}, "contact potential": {"bar": "missed, with an error in a change of 0.41 eV, against a bar of 0.30 and 0.82 for predicting no change", "least_change_taken_as_resolved": "0.45 eV"}}}, "warnings": ["Nothing tests how far the two crystals would react in time, or whether this interface could be grown. Other faces, endings or oxygen contents can give very different values."], "substrate": {"formula": "RuAl", "space_group": "Pm-3m", "lattice_lengths_A": [2.979, 2.979, 2.979], "face": "(110)", "cells_in_the_ending": 1, "outer_planes_before_relaxing": "RuAl, RuAl at 2.1 Å", "on_the_relaxed_bare_face": "each element's outermost atom lies at a depth of 0.0 Å for Ru and 0.0 Å for Al", "bare_work_function_eV": 4.82}, "film": {"formula": "Ni3N", "space_group": "P6_322", "lattice_lengths_A": [4.57, 4.57, 4.228], "face": "(10-11)", "cells_in_the_ending": 1, "outer_planes_before_relaxing": "Ni, Ni at 0.5 Å, Ni at 1.0 Å, NiN at 1.6 Å", "on_the_relaxed_bare_face": "each element's outermost atom lies at a depth of 0.0 Å for Ni and 1.4 Å for N", "note": "The lattice lengths are the unstrained crystal's, and the bare levels the strained film's.", "bare_work_function_eV": 4.51}, "fit": "2 cells of Ni₃N(10-11) on 4 of RuAl(110), with [11-2-3] along [001], in 50.2 Å² and 112 atoms; the film is strained by −0.4% and −4.8% in the plane and +2.7% along its normal", "values": {"work_of_separation_J_per_m2": 4.2, "shortest_distance_across_A": 2.21, "contact_potential_eV": -0.31}, "standard_errors": {}, "definitions": {"work_of_separation_J_per_m2": "The energy to part the interface into two relaxed slabs, with the film still strained.", "shortest_distance_across_A": "The shortest distance between an atom of the substrate and one of the film.", "contact_potential_eV": "The film's work function less the substrate's, on the bare faces that join."}, "search": ["the learned potential PET-MAD, with D3's dispersion, relaxed 30 placings of 3 pairs of endings, and has a work of separation of 4.39 J/m² for this one", "RuAl ends, before relaxing and in one cell of its face, in RuAl, RuAl at 2.1 Å", "Ni₃N ends, before relaxing and in one cell of its face, in Ni, Ni at 0.5 Å, Ni at 1.0 Å, NiN at 1.6 Å", "Ni₃N is chiral, and the search may have laid it in either hand"], "other_endings": ["in the same DFT with Ni₃N ending in Ni, Ni at 0.5 Å, NiN at 1.1 Å, NiN at 1.6 Å, which ranks 0.47 J/m² behind: contact potential −0.37 eV and work of separation 3.64 J/m², with a bare work function of 4.45 eV for Ni₃N and Ni–Al nearest across (its joined cell's furthest atom, of Ni, moved 0.63 Å)", "in the same DFT with Ni₃N ending in Ni, NiN at 0.6 Å, NiN at 1.1 Å, Ni at 1.4 Å, which ranks 0.70 J/m² behind: contact potential −0.20 eV and work of separation 3.40 J/m², with a bare work function of 4.62 eV for Ni₃N and N–Ru nearest across (its joined cell's furthest atom, of N, moved 0.81 Å)"], "bonding": "shortest distance across 2.21 Å (Ni–Al, the film's atom first); contacts within 1.17 times their covalent radii and 0.7 Å of both atoms' shortest: Ni–Al 15.9 per nm² at 2.21–2.80 Å, Ni–Ru 27.9 per nm² at 2.44–2.90 Å", "structure": {"cell_A": [[-5.957, 0.0, 0.0], [-2.979, -8.425, 0.0], [0.0, 0.0, 38.4]], "symbols": "Ru Al Ru Al Ru Al Ru Al Ru Al Ru Al Ru Al Ru Al Ru Al Ru Al Ru Al Ru Al Ru Al Ru Al Ru Al Ru Al Ru Al Ru Al Ru Al Ru Al Ru Al Ru Al Ru Al Ru Al Ni N Ni N Ni Ni Ni Ni Ni N Ni N Ni Ni Ni Ni Ni N Ni N Ni Ni Ni Ni Ni N Ni N Ni Ni Ni Ni Ni N Ni N Ni Ni Ni Ni Ni N Ni N Ni Ni Ni Ni Ni N Ni N Ni Ni Ni Ni Ni N Ni N Ni Ni Ni Ni", "substrate_atoms": 48, "positions_from_the_learned_potential_A": [[-5.95, -2.11, 7.68], [-4.46, -4.22, 7.72], [-5.96, -4.22, 9.79], [-4.47, -2.11, 9.75], [-5.96, -2.11, 11.86], [-4.47, -4.21, 11.87], [-5.95, -4.22, 13.98], [-4.46, -2.11, 13.94], [-5.93, -2.1, 16.02], [-4.48, -4.22, 16.11], [-5.96, -4.18, 18.38], [-4.36, -2.14, 18.03], [-2.98, -2.11, 7.68], [-7.44, -4.22, 7.72], [-2.98, -4.22, 9.79], [-1.49, -2.11, 9.75], [-2.98, -2.11, 11.86], [-7.45, -4.21, 11.87], [-2.98, -4.21, 13.98], [-1.48, -2.11, 13.94], [-2.96, -2.11, 16.02], [-7.41, -4.21, 16.1], [-2.93, -4.23, 18.2], [-1.44, -2.06, 18.0], [-5.95, -6.32, 7.68], [-1.49, -0.0, 7.72], [-2.98, -0.0, 9.79], [-4.47, -6.32, 9.75], [-5.96, -6.32, 11.86], [-1.49, -0.0, 11.87], [-5.96, -8.42, 13.98], [-4.47, -6.32, 13.95], [-6.01, -6.33, 16.02], [-4.49, -8.42, 16.08], [-3.01, -0.02, 18.37], [-4.6, -6.32, 17.95], [-2.98, -6.32, 7.68], [-4.46, -0.0, 7.72], [-5.96, -0.0, 9.79], [-7.44, -6.32, 9.75], [-2.98, -6.32, 11.86], [-4.47, -0.0, 11.87], [-5.96, -0.0, 13.98], [-7.46, -6.32, 13.93], [-2.98, -6.31, 16.04], [-4.47, -0.01, 16.12], [-3.02, -8.41, 18.23], [-7.46, -6.33, 18.15], [-4.05, -0.82, 30.72], [-4.3, -4.82, 30.6], [-6.02, -4.85, 30.35], [-2.77, -1.94, 30.19], [-4.08, -3.19, 29.9], [-1.58, -3.08, 29.4], [-4.13, -5.68, 28.94], [-3.13, -1.31, 28.4], [-5.62, -3.84, 27.98], [-1.45, -3.82, 27.68], [-3.24, -3.67, 27.44], [-4.47, -5.04, 27.2], [-5.75, -6.34, 26.92], [-4.72, -1.95, 26.45], [-2.81, -0.37, 25.97], [-4.82, -4.39, 25.48], [-2.83, -2.74, 25.03], [-4.62, -2.71, 24.73], [-4.91, -6.77, 24.5], [-1.66, -3.92, 24.25], [-2.95, -5.22, 23.99], [-6.37, -5.05, 23.51], [-4.49, -3.46, 23.02], [-2.07, -3.26, 22.56], [-4.45, -5.92, 22.08], [-6.25, -5.8, 21.79], [-3.65, -1.42, 21.46], [-4.91, -2.78, 21.33], [-6.18, -4.11, 21.05], [-3.85, -3.98, 20.48], [-5.95, -6.43, 20.07], [-5.64, -1.91, 19.87], [-2.56, -5.03, 30.72], [-5.79, -0.6, 30.6], [-1.55, -0.63, 30.35], [-7.23, -6.15, 30.19], [-8.55, -7.41, 29.9], [-6.05, -7.29, 29.4], [-5.62, -1.47, 28.94], [-7.6, -5.52, 28.4], [-4.13, -8.05, 27.98], [-5.92, -8.03, 27.68], [-7.71, -7.88, 27.44], [-5.96, -0.82, 27.2], [-1.28, -2.13, 26.92], [-3.23, -6.16, 26.45], [-7.27, -4.58, 25.97], [-0.35, -0.18, 25.48], [-7.29, -6.95, 25.03], [-3.12, -6.92, 24.74], [-6.41, -2.54, 24.51], [-6.13, -8.13, 24.24], [-4.42, -1.02, 23.99], [-1.96, -0.84, 23.45], [-2.96, -7.7, 23.04], [-6.43, -7.51, 22.48], [-6.04, -1.6, 22.21], [-1.85, -1.58, 21.69], [-2.09, -5.59, 21.64], [-3.23, -7.16, 21.32], [-1.48, -0.04, 20.65], [-7.79, -8.03, 20.42], [-1.95, -2.66, 20.15], [-3.36, -6.22, 19.77]], "relaxed_positions_A": [[-5.95, -2.11, 7.68], [-4.46, -4.22, 7.72], [-5.96, -4.22, 9.79], [-4.47, -2.11, 9.75], [-5.96, -2.11, 11.86], [-4.47, -4.21, 11.87], [-5.94, -4.22, 13.98], [-4.46, -2.11, 13.94], [-5.91, -2.1, 16.05], [-4.47, -4.22, 16.12], [-5.99, -4.17, 18.38], [-4.33, -2.16, 18.05], [-2.98, -2.11, 7.68], [-7.44, -4.22, 7.72], [-2.98, -4.22, 9.79], [-1.49, -2.11, 9.75], [-2.98, -2.11, 11.86], [-7.45, -4.21, 11.87], [-2.98, -4.22, 13.98], [-1.47, -2.11, 13.95], [-2.95, -2.12, 16.03], [-7.4, -4.2, 16.07], [-2.86, -4.26, 18.24], [-1.43, -2.06, 18.0], [-5.95, -6.32, 7.68], [-1.49, -0.0, 7.72], [-2.98, -0.0, 9.79], [-4.47, -6.32, 9.75], [-5.96, -6.32, 11.86], [-1.49, -0.0, 11.87], [-5.96, -8.43, 13.98], [-4.46, -6.33, 13.97], [-6.01, -6.33, 16.04], [-4.48, -8.42, 16.08], [-2.95, -0.02, 18.4], [-4.61, -6.31, 17.95], [-2.98, -6.32, 7.68], [-4.46, -0.0, 7.72], [-5.96, -0.0, 9.79], [-7.44, -6.32, 9.75], [-2.98, -6.32, 11.86], [-4.47, -0.0, 11.87], [-5.95, -0.0, 13.98], [-7.46, -6.32, 13.94], [-2.97, -6.32, 16.06], [-4.46, -0.01, 16.14], [-3.03, -8.41, 18.24], [-7.44, -6.38, 18.16], [-4.07, -0.82, 30.76], [-4.31, -4.81, 30.64], [-6.04, -4.84, 30.39], [-2.78, -1.94, 30.23], [-4.1, -3.19, 29.94], [-1.59, -3.08, 29.44], [-4.15, -5.68, 28.98], [-3.14, -1.31, 28.44], [-5.64, -3.84, 28.02], [-1.47, -3.81, 27.72], [-3.26, -3.67, 27.48], [-4.48, -5.03, 27.24], [-5.76, -6.33, 26.96], [-4.74, -1.95, 26.5], [-2.82, -0.36, 26.01], [-4.83, -4.39, 25.52], [-2.85, -2.74, 25.07], [-4.64, -2.71, 24.76], [-4.92, -6.77, 24.53], [-1.67, -3.92, 24.29], [-2.96, -5.22, 24.02], [-6.4, -5.05, 23.54], [-4.51, -3.47, 23.04], [-2.09, -3.24, 22.61], [-4.48, -5.93, 22.1], [-6.28, -5.78, 21.8], [-3.67, -1.39, 21.48], [-4.91, -2.76, 21.36], [-6.21, -4.1, 21.09], [-3.94, -3.96, 20.41], [-5.93, -6.43, 20.11], [-5.65, -1.9, 19.88], [-2.58, -5.03, 30.76], [-5.8, -0.6, 30.64], [-1.57, -0.63, 30.39], [-7.25, -6.15, 30.23], [-8.57, -7.4, 29.94], [-6.06, -7.29, 29.44], [-5.64, -1.46, 28.98], [-7.61, -5.52, 28.44], [-4.15, -8.05, 28.02], [-5.94, -8.03, 27.72], [-7.73, -7.88, 27.48], [-5.97, -0.82, 27.24], [-1.29, -2.12, 26.96], [-3.25, -6.16, 26.5], [-7.29, -4.58, 26.01], [-0.37, -0.17, 25.52], [-7.31, -6.95, 25.06], [-3.14, -6.91, 24.77], [-6.43, -2.53, 24.55], [-6.14, -8.13, 24.28], [-4.43, -1.01, 24.02], [-1.99, -0.84, 23.47], [-2.98, -7.7, 23.07], [-6.46, -7.49, 22.53], [-6.06, -1.61, 22.23], [-1.88, -1.58, 21.71], [-2.13, -5.55, 21.66], [-3.21, -7.13, 21.34], [-1.44, -0.04, 20.69], [-7.78, -7.99, 20.42], [-1.99, -2.64, 20.16], [-3.37, -6.22, 19.78]], "largest_force_eV_per_A": 0.022}, "run_times": ["structure search with the learned potential PET-MAD and D3 (112 atoms): 222 s on 16 vCPUs (AMD EPYC).", "r²SCAN+rVV10 relaxation of a slab in our DFT code, 7 runs (48 to 112 atoms): 39 to 277 s each on 16 vCPUs (AMD EPYC, Intel Xeon).", "r²SCAN+rVV10 single point of a slab in our DFT code, 7 runs (48 to 112 atoms): 49 to 334 s each on 16 vCPUs (AMD EPYC, Intel Xeon)."]}